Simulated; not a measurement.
{"material": "amorphous SiO₂/largely crystalline HfO₂ with an oxide layer of 75% Sm and 25% P", "family": "dipole layers between amorphous silica and largely crystalline hafnia", "design": {"dopant": "Sm", "codopant": "P", "share": 25}, "added_cations_1e14_per_cm2": {"P": 1.81, "Sm": 5.44}, "method": "Learned potentials made this structure. NEP89 quenched the two films, and PET-MAD relaxed them, and then, with every mass set to 25 u, melted the middle of the stack at 5000 K, held it at 3200 K for 4.5 ps, cooled it to 1400 K in 9 ps and then to 100 K, and relaxed it. r²SCAN in our DFT code at 500 eV (PAW, Γ point, dipole correction) then relaxed it for up to 12 steps, towards 0.12 eV/Å. Atoms tagged 0 stayed where the potentials put them, and those tagged 2 moved as one body. The undoped stacks' and crystalline oxides' values were calculated beforehand in our DFT code, with the same PAW files. A threshold shift is the vacuum step of a blank, which is the same stack with a layer of HfO₂, less this stack's. The learned potential is poor for open 4f shells, so it melted Y in place of Sm, and only the DFT relaxation tells the two apart. There Sm is trivalent, with its 4f electrons held in the core, so their levels are left out of the gap. In trials with P alone, no chain of bonds joined the silica to the hafnia in 3 of 16 cells. The shift of such a cell is that of two separate faces with the oxide between them, and not of a bonded gate stack.", "check_against_measurements": "This method missed its check: for six elements, differences between mean shifts were 0.32 V off, where 0.25 was allowed and predicting no change gives 0.44. That supports a large change's direction, and not its size. The other quantities are unchecked. No measured shift was compared for P. No measured shift was compared for Sm.", "limits": "There is no silicon channel, gate metal or fixed charge, and the layer was put at the interface by hand. The potentials have no explicit long-range electrostatics. PET-MAD's energies favour large dipoles more than r²SCAN's do, so it probably exaggerates differences between layers. The slab's free faces can set its gap. The melt's height is fixed by an assumed volume for each oxide, which the added thickness mostly repeats.", "note": "This is one small glass. Its step scatters from glass to glass by 0.6 to 1.2 V, depending on the layer, so only the mean of many is a prediction. A state's shares are as our DFT code divides it among the atoms, and another division would give other shares.", "caution": "Some of these results are doubtful; see the notes after them.", "zero_of_the_shifts": "The blank only adds HfO₂ to HfO₂, which should shift nothing, yet its vacuum step lies 0.26 ± 0.05 V from that of the stack with no layer, for an unknown cause. So the zero of these shifts is unsure by about that much, and those from the blank were mostly more negative than the measured ones.", "threshold_shift_of_all_cells_V": {"mean": -0.531, "standard_error": 0.08, "cells": 126, "mean_from_the_stack_with_no_layer": -0.278}, "r2SCAN": {"vacuum_step_hafnia_less_silica_eV": -1.045, "slab_gap_eV": 3.831, "highest_filled_state_shares": {"O": 0.94, "Si": 0.01, "Hf": 0.0, "Sm": 0.04, "P": 0.0}, "lowest_empty_state_shares": {"O": 0.4, "Si": 0.0, "Hf": 0.59, "Sm": 0.01, "P": 0.0}, "threshold_shift_V": -0.324, "largest_force_left_eV_per_angstrom": 1.355, "dopants": {"P": {"effective_coordination_number": 3.95, "oxygen_bond_angstrom": 1.535, "share_of_its_oxygens_on_Si": 0.0, "share_of_its_oxygens_on_Hf": 0.88}, "Sm": {"effective_coordination_number": 5.02, "oxygen_bond_angstrom": 2.306, "share_of_its_oxygens_on_Si": 0.38, "share_of_its_oxygens_on_Hf": 0.62}}, "Si_O_Si_bridges": 44, "oxygens_on_one_Si": 8, "O_O_bonds": 0}, "structure_from_the_learned_potentials": {"cell_angstrom": [10.5, 10.5, 30.0], "elements": "O O Si O O O O Si Si O O Si O O O Si O O Si Si Si O O Si O O O Si O O Si Si O O O O O Si Si O O O Si Si O O Si O O Si O O O O O O O O O Si O Si Si O O O O Si Si O O Si Hf O O O Hf Hf O O O Hf O Hf O Hf Hf O O Hf Hf O O O O Hf O O O O Hf Hf O Hf Hf O O O O O O O O O Hf Hf Hf Hf O O O O O Hf O O Hf O O O O Hf O O O Hf Hf O O O Hf O O O Sm P O O O O O O Sm O O P Sm O O O Sm Sm O O Sm O", "tags": "1000101110101100011011011111001100111011010100010001010111100101000010001122121211112122222221222112121221121122111212221221111111121222112212211111111111111111111111", "positions_angstrom": [[9.538, 2.544, 11.052], [0.514, 7.755, 8.268], [7.578, 5.099, 6.306], [5.448, 2.96, 7.66], [10.012, 10.434, 11.394], [6.96, 9.418, 6.089], [9.41, 7.8, 11.912], [8.683, 3.573, 12.043], [2.579, 0.566, 9.654], [1.35, 4.02, 5.722], [8.208, 9.553, 13.233], [0.034, 3.964, 6.706], [1.22, 1.392, 9.982], [4.772, 10.339, 12.921], [3.249, 5.728, 5.952], [6.077, 6.374, 8.56], [7.47, 6.648, 5.732], [9.868, 6.174, 9.986], [10.13, 1.201, 10.354], [3.808, 7.034, 6.716], [5.905, 2.953, 11.183], [7.232, 3.871, 11.34], [5.039, 7.69, 5.888], [8.037, 10.19, 14.726], [1.136, 6.286, 11.999], [6.655, 0.602, 14.577], [6.528, 1.492, 10.785], [5.03, 6.719, 11.543], [6.71, 7.757, 7.993], [0.316, 5.029, 7.898], [6.603, 0.08, 10.003], [4.289, 9.653, 11.546], [4.504, 6.445, 8.09], [2.979, 3.756, 7.793], [9.236, 0.602, 15.278], [3.011, 0.158, 11.202], [9.336, 5.057, 12.256], [4.164, 3.02, 8.617], [10.064, 6.339, 11.585], [7.741, 9.593, 10.622], [4.05, 3.232, 5.469], [2.005, 6.027, 9.619], [5.555, 2.891, 6.054], [8.867, 9.324, 11.761], [9.461, 0.794, 8.9], [3.743, 1.508, 9.026], [9.966, 0.881, 7.371], [5.22, 9.814, 10.261], [0.534, 10.145, 7.058], [2.902, 4.169, 6.202], [2.411, 9.718, 8.798], [5.938, 6.455, 10.181], [6.595, 4.036, 5.542], [5.155, 2.862, 12.633], [0.008, 2.388, 7.094], [5.246, 8.822, 15.111], [4.085, 8.085, 11.634], [2.037, 3.858, 11.24], [3.806, 5.655, 11.62], [0.559, 6.25, 8.909], [9.084, 4.483, 6.141], [5.162, 10.324, 14.498], [1.488, 8.949, 7.712], [4.837, 3.514, 10.05], [8.576, 0.774, 6.561], [6.12, 1.372, 5.879], [6.996, 5.216, 7.842], [7.029, 0.372, 6.815], [2.27, 5.427, 11.134], [2.605, 8.134, 6.826], [6.599, 0.377, 8.44], [6.583, 7.89, 6.369], [9.946, 10.308, 17.089], [3.092, 9.153, 20.958], [6.541, 5.56, 24.522], [1.622, 0.312, 22.716], [4.54, 3.937, 20.484], [2.733, 9.059, 22.998], [3.067, 0.123, 18.9], [9.399, 3.81, 22.518], [5.417, 5.692, 20.488], [1.862, 5.508, 18.806], [8.255, 1.92, 20.783], [1.647, 1.888, 18.937], [4.099, 2.062, 24.487], [1.75, 9.06, 19.465], [0.147, 0.309, 24.104], [4.152, 0.313, 22.522], [9.348, 2.062, 24.478], [2.736, 2.062, 23.007], [7.983, 5.559, 22.995], [9.346, 5.565, 24.474], [6.543, 9.055, 24.523], [2.997, 2.064, 20.67], [1.29, 2.06, 24.531], [5.398, 0.306, 24.108], [4.15, 3.809, 22.523], [2.733, 7.292, 19.298], [0.179, 5.874, 19.914], [6.868, 3.807, 22.716], [4.513, 7.45, 20.308], [5.396, 7.307, 24.101], [8.479, 2.946, 13.523], [5.397, 3.808, 24.108], [7.985, 2.059, 23.0], [8.425, 5.534, 20.975], [2.831, 5.043, 20.592], [1.619, 3.81, 22.717], [8.486, 3.88, 18.851], [5.618, 9.154, 20.719], [9.397, 7.309, 22.511], [6.869, 0.308, 22.713], [0.886, 3.748, 18.811], [5.267, 8.101, 18.453], [9.761, 3.954, 20.344], [0.144, 3.81, 24.106], [6.945, 9.089, 19.152], [2.733, 5.562, 23.001], [1.289, 5.562, 24.525], [9.401, 0.314, 22.516], [8.041, 7.458, 18.841], [4.147, 7.307, 22.517], [6.542, 2.056, 24.527], [4.458, 0.453, 20.42], [0.248, 2.067, 20.512], [7.533, 2.813, 16.574], [9.593, 0.341, 20.466], [5.573, 2.137, 20.559], [3.448, 4.967, 17.633], [4.711, 3.567, 15.933], [5.736, 0.274, 18.598], [0.144, 7.309, 24.098], [8.196, 9.174, 20.84], [1.616, 7.31, 22.706], [4.099, 9.058, 24.473], [7.983, 9.058, 22.993], [8.28, 4.591, 16.946], [9.903, 4.414, 16.062], [6.867, 7.309, 22.706], [1.291, 9.056, 24.523], [9.309, 7.285, 20.365], [9.348, 9.06, 24.468], [4.098, 5.562, 24.478], [0.212, 8.914, 20.721], [2.886, 2.362, 12.445], [0.969, 7.952, 16.895], [3.203, 2.503, 17.681], [7.908, 8.988, 15.782], [1.548, 2.389, 13.911], [7.066, 5.35, 15.512], [2.255, 8.787, 17.203], [5.309, 3.595, 18.416], [10.359, 2.565, 15.083], [6.018, 6.73, 12.798], [1.229, 6.47, 16.928], [4.166, 3.643, 17.334], [7.066, 2.105, 18.857], [0.517, 0.156, 18.945], [0.082, 8.313, 18.154], [8.468, 0.11, 18.543], [6.792, 7.306, 14.676], [6.452, 3.129, 14.672], [0.507, 1.46, 16.959], [0.24, 8.7, 15.788], [4.258, 9.745, 17.169], [4.219, 0.644, 15.464]]}, "structure_after_r2SCAN": {"cell_angstrom": [10.5, 10.5, 30.0], "elements": "O O Si O O O O Si Si O O Si O O O Si O O Si Si Si O O Si O O O Si O O Si Si O O O O O Si Si O O O Si Si O O Si O O Si O O O O O O O O O Si O Si Si O O O O Si Si O O Si Hf O O O Hf Hf O O O Hf O Hf O Hf Hf O O Hf Hf O O O O Hf O O O O Hf Hf O Hf Hf O O O O O O O O O Hf Hf Hf Hf O O O O O Hf O O Hf O O O O Hf O O O Hf Hf O O O Hf O O O Sm P O O O O O O Sm O O P Sm O O O Sm Sm O O Sm O", "tags": "1000101110101100011011011111001100111011010100010001010111100101000010001122121211112122222221222112121221121122111212221221111111121222112212211111111111111111111111", "positions_angstrom": [[9.494, 2.531, 11.024], [0.514, 7.755, 8.268], [7.578, 5.099, 6.306], [5.448, 2.96, 7.66], [9.928, 10.438, 11.405], [6.96, 9.418, 6.089], [9.296, 7.819, 11.96], [8.64, 3.581, 11.972], [2.585, 0.568, 9.684], [1.35, 4.02, 5.722], [8.041, 9.575, 13.234], [0.034, 3.964, 6.706], [1.203, 1.352, 9.997], [5.271, 10.079, 12.468], [3.249, 5.728, 5.952], [6.077, 6.374, 8.56], [7.47, 6.648, 5.732], [9.833, 6.264, 9.955], [10.119, 1.192, 10.349], [3.808, 7.034, 6.716], [5.817, 2.906, 11.123], [7.168, 3.805, 11.302], [5.039, 7.69, 5.888], [7.816, 10.449, 14.62], [1.046, 6.274, 12.012], [6.417, 0.783, 14.479], [6.376, 1.421, 10.741], [4.948, 6.594, 11.497], [6.71, 7.757, 7.993], [0.316, 5.029, 7.898], [6.505, 0.014, 9.969], [4.293, 9.509, 11.298], [4.504, 6.445, 8.09], [2.979, 3.756, 7.793], [9.106, 0.792, 15.021], [3.033, 0.06, 11.194], [9.212, 5.102, 12.16], [4.164, 3.02, 8.617], [9.994, 6.379, 11.558], [7.646, 9.56, 10.63], [4.05, 3.232, 5.469], [1.94, 5.887, 9.684], [5.555, 2.891, 6.054], [8.766, 9.352, 11.775], [9.461, 0.794, 8.9], [3.743, 1.508, 9.026], [9.966, 0.881, 7.371], [5.132, 9.656, 9.947], [0.534, 10.145, 7.058], [2.902, 4.169, 6.202], [2.411, 9.718, 8.798], [5.916, 6.38, 10.174], [6.595, 4.036, 5.542], [5.074, 2.852, 12.55], [0.008, 2.388, 7.094], [5.25, 8.92, 14.845], [4.016, 7.963, 11.481], [1.97, 3.752, 11.519], [3.722, 5.555, 11.643], [0.559, 6.25, 8.909], [9.084, 4.483, 6.141], [5.084, 10.343, 14.075], [1.488, 8.949, 7.712], [4.819, 3.568, 10.004], [8.576, 0.774, 6.561], [6.12, 1.372, 5.879], [6.996, 5.216, 7.842], [7.029, 0.372, 6.815], [2.169, 5.304, 11.223], [2.605, 8.134, 6.826], [6.599, 0.377, 8.44], [6.583, 7.89, 6.369], [9.678, 10.13, 16.691], [2.878, 8.824, 20.495], [6.321, 5.284, 24.045], [1.402, 0.036, 22.239], [4.289, 3.671, 20.013], [2.513, 8.782, 22.521], [2.757, -0.131, 18.558], [9.179, 3.534, 22.04], [5.208, 5.421, 19.913], [1.597, 5.298, 18.312], [8.004, 1.628, 20.351], [1.364, 1.608, 18.515], [3.879, 1.786, 24.009], [1.469, 8.772, 19.07], [-0.073, 0.032, 23.626], [3.932, 0.036, 22.045], [9.128, 1.785, 24.0], [2.516, 1.785, 22.53], [7.763, 5.283, 22.517], [9.126, 5.288, 23.996], [6.323, 8.778, 24.045], [2.797, 1.846, 20.244], [1.07, 1.784, 24.053], [5.178, 0.03, 23.63], [3.93, 3.532, 22.046], [2.51, 7.066, 18.733], [-0.006, 5.641, 19.538], [6.649, 3.531, 22.238], [4.256, 7.173, 19.798], [5.176, 7.03, 23.623], [8.424, 3.074, 13.488], [5.177, 3.531, 23.631], [7.765, 1.782, 22.522], [8.202, 5.309, 20.502], [2.624, 4.852, 20.103], [1.4, 3.533, 22.239], [8.309, 3.672, 18.52], [5.396, 8.869, 20.186], [9.177, 7.032, 22.034], [6.649, 0.032, 22.235], [0.662, 3.515, 18.362], [4.974, 7.863, 17.918], [9.605, 3.73, 19.936], [-0.076, 3.533, 23.628], [6.645, 8.818, 18.577], [2.513, 5.285, 22.523], [1.069, 5.286, 24.047], [9.181, 0.037, 22.038], [7.689, 7.0, 18.298], [3.927, 7.031, 22.039], [6.322, 1.78, 24.049], [4.234, 0.204, 19.964], [0.006, 1.799, 20.066], [7.306, 3.102, 16.287], [9.31, 0.08, 20.012], [5.343, 1.891, 20.058], [3.02, 4.553, 17.106], [4.316, 3.233, 15.397], [5.445, 0.009, 18.102], [-0.076, 7.033, 23.62], [7.939, 8.847, 20.281], [1.396, 7.034, 22.228], [3.88, 8.781, 23.995], [7.763, 8.782, 22.515], [7.702, 5.031, 17.08], [9.286, 5.108, 16.147], [6.647, 7.032, 22.228], [1.071, 8.78, 24.045], [9.077, 7.037, 19.892], [9.128, 8.784, 23.99], [3.878, 5.286, 24.0], [-0.029, 8.633, 20.344], [2.802, 2.374, 13.096], [0.584, 7.704, 16.484], [2.983, 2.037, 17.168], [7.744, 9.371, 15.856], [1.26, 3.037, 14.319], [6.54, 5.635, 15.581], [1.738, 8.748, 16.758], [4.946, 3.336, 17.894], [9.946, 3.017, 15.372], [5.912, 6.544, 12.776], [1.109, 6.306, 16.44], [3.808, 3.281, 16.82], [6.864, 1.908, 18.297], [0.244, -0.16, 18.542], [-0.255, 7.932, 17.804], [8.219, -0.101, 18.139], [6.969, 7.462, 14.462], [6.3, 3.617, 14.377], [0.222, 1.346, 16.761], [-0.243, 8.362, 15.389], [3.843, 9.669, 16.632], [3.662, 0.457, 14.564]]}, "notes_on_the_results": {"known_limit": "Where our DFT code holds a lanthanide's 4f shell in the core, it uses pslibrary's PAW files with an added f projector. That projector was set by agreement with VASP, so a repeat in VASP isn't wholly independent. "}, "run_times": ["melt and quench of 2 cells with the learned potential PET-MAD, 64 runs (166 atoms): 2,978 to 6,451 s each on 4 vCPUs (AMD EPYC, Intel Xeon).", "r²SCAN relaxation in our DFT code, 128 runs (166 atoms): 169 to 1,270 s each on 16 vCPUs (AMD EPYC, Intel Xeon).", "HSE06 single point in our DFT code, 3 runs (166 atoms): 434 to 578 s each on 16 vCPUs (AMD EPYC)."]}